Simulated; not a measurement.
{"formula": "RbLaMgTe3", "space_group": "Cmcm", "property": "refractive index and optical absorption", "method": {"name": "r²SCAN+rVV10 by independent particles, moved to HSE06's gap, without excitons, local fields, phonons or spin–orbit coupling", "program": "dft", "known_error": "In our tests on 54 crystals with direct gaps over 1.2 eV, it missed the refractive index measured below the gap by 3% on average, while Abbe numbers were about a quarter too high, and absorption near the edge was often only half the measured."}, "notes": ["If p, d or f levels of Te form a band edge, spin–orbit coupling mixes them, which can brighten a weak or forbidden transition, though not one that parity forbids, and can shrink the spread between polarisations. r²SCAN+rVV10 misplaces the f levels of La, so the transitions from or to them are unreliable.", "The onsets share the error of HSE06's gap. In our tests on 150 semiconductors to which it gave 1 to 4 eV, HSE06 missed the measured gap by 0.3 eV on average, and was up to about 1 eV too narrow in ionic ones.", "Coordinates of k are in the reciprocal axes of the conventional cell.", "The remaining notes are on the crystal's structure and ground state.", "The gap in r²SCAN+rVV10 is typically 20 to 30% too narrow, by our tests.", "With spin–orbit coupling a gap in r²SCAN+rVV10 is usually too narrow, so it needn't be nearer the real one than the gap without."], "caution": "Some of these results are doubtful; see the notes after them.", "structure": {"cell": {"a": 4.658, "b": 15.829, "c": 12.31}, "sites": [["Rb", "4c", 0, 0.2532, 0.25], ["La", "4a", 0, 0, 0], ["Mg", "4c", 0, 0.537, 0.25], ["Te", "4c", 0, 0.9329, 0.25], ["Te", "8f", 0, 0.3672, 0.5625]], "relaxed_in": "r²SCAN+rVV10", "starting_structure": "a calculated one from the Alexandria database"}, "values": {"refractive_index_at_long_wavelengths": 2.4, "electronic_permittivity": 5.77, "refractive_index_at_589_nm": 2.64, "refractive_index_at_589_nm_by_polarisation": {"along a": 2.73, "along b": 2.53, "along c": 2.66}, "birefringence_at_long_wavelengths": 0.122, "birefringence_at_589_nm": 0.199, "abbe_number": null, "onset_of_direct_absorption_at_1_per_μm_eV": 2.66, "onset_above_band_gap_eV": 0.18, "onset_of_direct_absorption_at_10_per_μm_eV": 3.02, "direct_absorption_at_589_nm_per_μm": 0, "efficiency_of_an_ideal_solar_cell_0.5_μm_thick_by_direct_absorption_percent": 8.8}, "ground_state": {"method": "r²SCAN+rVV10", "program": "dft", "energy_above_hull_meV_per_atom": 16, "magnetic_order": "none"}, "notes_on_the_results": {"notes": ["Every transition is moved up by 0.30 eV, which makes the least direct gap 2.61 eV, as in HSE06. The band gap in HSE06 is 2.49 eV, and without phonons nothing is absorbed between the two.", "The transition across r²SCAN+rVV10's least direct gap, at the zone-boundary point k = (0, 1, 0), is weak: its Kane energy 2|p|²/m is 0.15 eV, as a mean over polarisations (0.00 along a, 0.00 along b and 0.44 along c). The first transition at that point whose mean Kane energy is 1 eV or more lies 0.04 eV higher.", "Some polarisation reaches 1 per μm at 2.64 eV, and at 2.88 eV all of them do, a spread of 0.23 eV. By axis, it is first reached at 2.64 eV along a, 2.88 eV along b and 2.76 eV along c.", "Up to 10 eV, the mean ε₂, smoothed by 0.1 eV, has peaks of 7.7 at 4.2 eV and 9.1 at 5.5 eV.", "The mean index rises by 0.2762 from 656 to 486 nm, for an Abbe number of 5.9, which doesn't count, since the crystal absorbs at or near those wavelengths.", "Sunlight (AM1.5G) offers 6.4 mA/cm² above the band gap of 2.49 eV, of which a film 500 nm thick on a mirror, with no reflection at its front, absorbs 4.4 by direct transitions. With only the radiative loss of a perfect absorber with that gap, a film's efficiency would be 8.8%.", "Spin–orbit coupling, which is left out, narrows the least direct gap by 0.25 eV, and may move the onsets by as much."]}, "run_times": {"this_property": ["HSE06 single point with band energies (12 atoms, 24 k-points, bands at 4 k-points): 23 s on 16 vCPUs (AMD EPYC).", "r²SCAN+rVV10 single point with independent-particle optics (12 atoms, 48 k-points, 24-point k-mesh for the optics, 179 bands, k·p interpolation between the k-points): 3.2 min on 4 vCPUs (Intel Xeon).", "r²SCAN+rVV10 single point with independent-particle optics (12 atoms, 48 k-points, 1 k-point for the optics, 50 empty bands): 65 s on 4 vCPUs (Intel Xeon).", "Together these used 23 vCPU-minutes."]}}